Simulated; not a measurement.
{"material": "amorphous Ni₅₂Si₂₉Nb₁₉", "family": "amorphous metals", "design": {"base": "Ni", "second": "Nb", "second_percent": 19, "third": "Si", "third_percent": 29, "fourth": null, "fourth_percent": 0}, "nominal_atomic_percent": {"Nb": 19.0, "Ni": 52.0, "Si": 29.0}, "method": "One cell of this glass, which learned potentials quenched from the melt and DFT then relaxed. One cell's values scatter about the glass's. So fast a quench leaves more disorder than a real glass has, and the composition may really crystallise or unmix. VASP then calculated the cells in r²SCAN at one k-point, without spin. A cell counts as relaxed if no force is over 0.15 eV/Å. For the moduli, our DFT code relaxed the atoms of this cell further, to a tolerance of 0.01 eV/Å, in r²SCAN at one k-point, at VASP's volume and with spin treated as in VASP. No atom moved by more than 0.05 Å. Our DFT code then relaxed the atoms again under each of six strains, at ±1%. A cell gives no moduli if an atom then moves by over 0.15 Å. One k-point is coarse for a metal, so a finer mesh could move the moduli either way. The moduli are Voigt's averages, an upper bound. Neighbours are counted within the mean of their solid-angle shells, and their means are over the atoms. The mean bond length averages each kind of bond's median. The formation energy is from the elements' crystals and molecules, whose runs had their own cutoff and k-meshes, with no correction.", "check_against_measurements": {"summary": "Against measurements on amorphous metals, this method's mean error, and its root-mean-square error in a change, were: density 3% high and 9% (31 cases); Young's modulus 9% low and 17% (58 cases, and 2 with no value). Over amorphous materials of all sorts, they were 1% high and 2% for 50 bond lengths, and 1% high and 13% for 53 coordination numbers. No formation energy or thermal conductivity was compared. Magnetisations were compared almost only for alloys rich in Fe, Co and Ni. The spins start parallel, so a dilute alloy can keep a moment here and really be no ferromagnet, as Co₄₅Y₅₅ did, with 0.12 T. Moduli for which DFT relaxed the atoms under strain, as here, weren't compared with measurements. In those that were, a learned potential proposed how the atoms shift, which relaxes them less fully, and so gives stiffer values. So this record's method is probably further below measured moduli, on average, than that comparison shows.", "properties": {"density": {"bar": "missed, with an error in a change of 9%, against a bar of 5.5% and 80% for predicting no change", "least_change_taken_as_resolved": "10%"}, "Young's modulus": {"bar": "unchecked", "least_change_taken_as_resolved": "22%"}}}, "atoms_in_the_cell": {"Nb": 18, "Ni": 50, "Si": 28}, "density_g_per_cm3": 7.551, "youngs_modulus_gpa": 128.963, "mean_coordination": 11.979, "mean_bond_length_angstrom": 2.591, "formation_energy_ev_per_atom": -0.404, "bulk_modulus_gpa": 203.039, "shear_modulus_gpa": 46.252, "failures": [], "structure_from_the_learned_potential": {"cubic_cell_side_angstrom": 10.577, "positions_angstrom": {"Nb": [[3.791, 7.603, 2.282], [7.987, 1.648, 1.568], [1.488, 1.666, 5.463], [8.312, 10.506, 8.245], [1.05, 3.603, 9.575], [8.267, 9.658, 0.86], [5.136, 1.207, 0.72], [4.554, 4.646, 2.884], [8.566, 7.968, 9.352], [6.651, 10.517, 5.641], [3.136, 5.401, 9.083], [5.193, 4.474, 6.618], [4.636, 2.848, 8.881], [6.969, 7.118, 5.49], [9.408, 1.137, 5.919], [8.871, 6.848, 1.777], [2.134, 1.14, 0.307], [1.702, 3.456, 2.79]], "Ni": [[0.165, 4.875, 1.364], [4.6, 9.444, 6.826], [7.518, 5.736, 10.297], [9.515, 1.401, 10.158], [10.478, 9.259, 7.593], [10.461, 0.333, 1.569], [2.976, 5.878, 6.233], [2.178, 10.132, 6.976], [1.934, 9.214, 9.425], [0.691, 7.093, 8.673], [6.851, 2.223, 6.897], [6.604, 4.346, 4.491], [3.653, 0.086, 4.854], [1.188, 7.608, 6.089], [9.942, 7.612, 4.309], [1.762, 9.277, 1.385], [10.331, 1.842, 3.43], [4.891, 6.963, 7.242], [8.724, 9.21, 5.649], [0.139, 3.255, 7.011], [9.445, 3.519, 4.899], [0.026, 8.059, 0.341], [3.854, 0.059, 8.946], [9.434, 5.074, 8.236], [9.825, 5.638, 5.859], [3.71, 10.151, 2.472], [6.146, 9.631, 9.89], [4.329, 7.795, 9.564], [7.115, 1.741, 9.682], [8.82, 3.744, 10.513], [4.942, 5.896, 0.655], [6.015, 3.628, 0.335], [2.589, 5.376, 1.227], [8.881, 3.797, 2.588], [3.684, 2.005, 2.891], [6.16, 2.777, 2.669], [7.125, 3.956, 8.586], [7.316, 6.326, 7.765], [8.241, 5.816, 3.901], [5.3, 2.268, 4.881], [6.249, 6.908, 2.743], [0.233, 1.055, 8.131], [1.068, 7.011, 2.384], [4.755, 6.402, 4.667], [1.88, 8.915, 3.837], [1.251, 4.426, 5.157], [5.915, 9.371, 1.818], [8.641, 0.096, 3.51], [5.291, 8.836, 4.138], [2.665, 3.53, 7.115]], "Si": [[1.063, 5.308, 7.349], [5.84, 0.567, 8.181], [10.315, 8.948, 2.582], [4.13, 1.401, 6.613], [10.46, 10.015, 9.831], [6.461, 8.578, 7.813], [6.396, 7.612, 0.436], [2.153, 7.293, 0.109], [2.313, 1.582, 8.246], [9.391, 7.44, 6.938], [7.638, 2.201, 4.338], [1.739, 0.571, 3.021], [2.436, 5.978, 3.907], [7.682, 8.653, 3.493], [3.429, 8.16, 5.329], [8.993, 2.635, 8.335], [5.619, 0.568, 3.289], [7.034, 4.897, 1.898], [3.341, 3.525, 4.906], [10.439, 2.632, 1.194], [5.627, 5.575, 9.07], [7.94, 4.416, 6.425], [0.415, 9.722, 5.343], [10.455, 5.406, 3.605], [3.547, 3.432, 0.641], [9.983, 5.893, 10.193], [2.793, 7.902, 7.749], [3.85, 9.524, 0.323]]}}, "structure_relaxed_by_dft": {"cubic_cell_side_angstrom": 10.585, "positions_angstrom": {"Nb": [[3.782, 7.585, 2.241], [8.015, 1.389, 1.792], [1.495, 1.685, 5.497], [8.385, 10.582, 8.299], [1.078, 3.622, 9.639], [8.334, 9.672, 0.769], [5.153, 1.187, 0.617], [4.507, 4.694, 2.821], [8.573, 8.001, 9.318], [6.648, 0.012, 5.582], [3.185, 5.407, 9.107], [5.247, 4.561, 6.673], [4.687, 2.844, 8.824], [6.976, 7.092, 5.4], [9.356, 1.19, 5.935], [8.828, 6.897, 1.802], [2.168, 1.115, 0.283], [1.734, 3.526, 2.791]], "Ni": [[0.089, 4.828, 1.431], [4.648, 9.47, 6.762], [7.558, 5.771, 10.312], [9.559, 1.417, 10.227], [10.571, 9.237, 7.661], [10.529, 0.302, 1.576], [2.999, 5.923, 6.285], [2.189, 10.101, 6.886], [1.967, 9.177, 9.394], [0.737, 7.028, 8.717], [6.736, 2.248, 6.913], [6.414, 4.424, 4.494], [3.576, 0.091, 4.767], [1.188, 7.569, 6.059], [9.745, 7.675, 4.348], [1.792, 9.264, 1.379], [10.409, 1.77, 3.434], [4.965, 7.039, 7.27], [8.617, 9.179, 5.963], [0.114, 3.282, 7.038], [9.499, 3.465, 4.868], [0.028, 8.088, 0.312], [3.859, 0.088, 8.887], [9.464, 5.112, 8.272], [9.701, 5.586, 5.838], [3.729, 10.169, 2.418], [6.172, 9.617, 9.825], [4.288, 7.752, 9.646], [7.148, 1.709, 9.773], [8.732, 3.707, 0.051], [4.984, 5.88, 0.621], [5.981, 3.617, 0.329], [2.578, 5.365, 1.175], [8.778, 3.63, 2.621], [3.718, 2.07, 2.706], [6.189, 2.798, 2.656], [7.16, 3.933, 8.613], [7.394, 6.307, 7.699], [8.208, 5.675, 3.846], [5.116, 2.321, 4.888], [6.248, 6.928, 2.704], [0.247, 1.095, 8.134], [1.054, 6.983, 2.395], [4.723, 6.425, 4.632], [1.843, 8.955, 3.894], [1.21, 4.462, 5.174], [5.991, 9.431, 1.801], [9.059, 10.341, 3.688], [5.261, 8.867, 4.106], [2.676, 3.556, 7.133]], "Si": [[1.063, 5.302, 7.346], [5.887, 0.537, 8.166], [10.395, 8.884, 2.528], [4.108, 1.236, 6.626], [10.552, 10.067, 9.835], [6.662, 8.651, 7.573], [6.382, 7.645, 0.414], [2.132, 7.29, 0.12], [2.326, 1.635, 8.242], [9.561, 7.358, 6.997], [7.504, 2.358, 4.49], [1.821, 0.636, 3.001], [2.372, 6.159, 4.039], [7.553, 8.769, 3.455], [3.438, 8.194, 5.329], [9.047, 2.667, 8.43], [5.528, 0.626, 3.269], [7.031, 4.888, 1.855], [3.327, 3.782, 4.938], [10.415, 2.615, 1.262], [5.693, 5.619, 9.055], [7.952, 4.28, 6.423], [0.264, 9.69, 5.386], [10.419, 5.438, 3.625], [3.541, 3.416, 0.572], [9.956, 5.895, 10.268], [2.844, 7.898, 7.734], [3.863, 9.531, 0.282]]}}, "run_times": ["tight r²SCAN relaxation in our DFT code, 6 runs (96 to 104 atoms): 24 to 37 s each on 16 vCPUs (AMD EPYC).", "r²SCAN relaxations in our DFT code at a strain of each sign, 16 runs (96 to 104 atoms): 45 to 167 s each on 16 vCPUs (AMD EPYC, Intel Xeon)."]}